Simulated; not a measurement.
{"material": "amorphous Zr₀.₇La₀.₃O₁.₅₉N₀.₁₈ on 4H-SiC", "family": "amorphous insulators on GaN and silicon carbide", "design": {"channel": "4H-SiC", "host": "Zr", "guest": "La", "share": 0.3, "nitrogen": 0.1}, "what": "one periodic stack of partly crystallised Zr₀.₇La₀.₃O₁.₅₉N₀.₁₈ and 4H-SiC(0001), with two interfaces", "formula": "La10Zr23C120H24N6O64Si120", "method": "Quenched from the melt with the learned potential PET-MAD, and partly relaxed in r²SCAN with the channel's inner planes held. The barriers use this stack's line-up, HSE06 edges for the channel, and dielectric-dependent PBE0 edges for the vibrating glass. The channel is two mirrored halves, whose backs are capped with hydrogen and face each other across a gap.", "check_against_measurements": {"summary": "Barriers for holes were compared with 18 photoemission values from three groups, mostly of simple oxides on GaN. A change of insulator within one group's values was 0.63 eV off, against 1.03 eV for predicting no change, but among the metal oxides alone it was hardly better than predicting no change. Barriers for electrons failed the same check (1.6 eV off, no better than no change), and oxynitrides, the interface's own dipole and the other properties are unchecked.", "properties": {"barrier for holes": {"bar": "missed, with an error in a change of 0.63 eV, where 0.5 was allowed and predicting no change gives 1.03", "least_change_taken_as_resolved": "0.65 eV"}}, "failed": {"barrier for electrons": "an error in a change of 1.63 eV, against a bar of 0.50 and 1.60 for predicting no change"}}, "known_limit": "Against 12 measured cases on GaN and SiC, ten of this method's conduction edges were within about 0.8 eV, as often high as low. MgO's was about 3 eV too low, and that of an oxide of Al and Ti 1.5 eV too high. So a change in the barrier for electrons between insulators was no better than predicting none.", "caveats": ["By our own rule, a cell is partly crystallised if its cations' strongest Bragg peak is over half a perfect crystal's. Glassy ones have 0.15 to 0.4 of it, and some lie between.", "The hybrid's gaps of these glasses can miss those of real films by about 2 eV either way. Silica's is 9.9 eV against a measured 8.9 (Afanas'ev and Stesmans, 2000), and MgO's barriers on GaN are 2.3 eV for holes and 0.1 for electrons, against a measured 1.2 and 2.8 (Supardan and colleagues, 2019)."], "quench_ps": 13.8, "partly_crystallised": true, "strongest_bragg_peak_of_the_cations": 0.533, "barriers_ev": {"electrons": -0.177, "holes": 1.752}, "r2scan_gap_at_one_k_point_ev": 2.163, "largest_force_left_ev_angstrom": 0.03, "structure_from_learned_potential": {"lattice_angstrom": [[9.228, 5.328, 0.0], [-9.228, 5.328, 0.0], [0.0, 0.0, 44.478]], "sites_fractional": [["Si", 0.994, 0.4948, 0.6198], ["Si", 0.1612, 0.8305, 0.6175], ["Si", 0.9985, 0.0007, 0.6158], ["Si", 0.1592, 0.3328, 0.6155], ["Si", 0.3242, 0.6646, 0.6169], ["Si", 0.3303, 0.1662, 0.6169], ["Si", 0.4928, 0.4978, 0.6173], ["Si", 0.6667, 0.8305, 0.6152], ["Si", 0.4978, 0.997, 0.617], ["Si", 0.6641, 0.3306, 0.6177], ["Si", 0.833, 0.6671, 0.6149], ["Si", 0.8305, 0.1608, 0.6155], ["C", 0.159, 0.6639, 0.6032], ["C", 0.33, 0.9976, 0.6035], ["C", 0.1654, 0.1672, 0.6023], ["C", 0.329, 0.5002, 0.6026], ["C", 0.4962, 0.8303, 0.6029], ["C", 0.4975, 0.3322, 0.6033], ["C", 0.6628, 0.6615, 0.6021], ["C", 0.8322, 0.9971, 0.6011], ["C", 0.663, 0.164, 0.6029], ["C", 0.8303, 0.4975, 0.6033], ["C", 0.9995, 0.834, 0.6019], ["C", 0.9937, 0.3317, 0.602], ["Si", 0.1648, 0.6659, 0.5602], ["Si", 0.3326, 0.9994, 0.5601], ["Si", 0.1665, 0.1668, 0.5597], ["Si", 0.3328, 0.5004, 0.5598], ["Si", 0.4991, 0.8329, 0.5599], ["Si", 0.4997, 0.3333, 0.5601], ["Si", 0.6657, 0.6653, 0.5595], ["Si", 0.8335, 0.9997, 0.5592], ["Si", 0.6658, 0.1663, 0.5599], ["Si", 0.833, 0.4991, 0.5602], ["Si", 0.0003, 0.8335, 0.5595], ["Si", 0.9988, 0.3336, 0.5598], ["C", 0.1667, 0.5, 0.5455], ["C", 0.3333, 0.8333, 0.5455], ["C", 0.1667, 1.0, 0.5455], ["C", 0.3333, 0.3333, 0.5455], ["C", 0.5, 0.6667, 0.5455], ["C", 0.5, 0.1667, 0.5455], ["C", 0.6667, 0.5, 0.5455], ["C", 0.8333, 0.8333, 0.5455], ["C", 0.6667, 1.0, 0.5455], ["C", 0.8333, 0.3333, 0.5455], ["C", 0.0, 0.6667, 0.5455], ["C", 0.0, 0.1667, 0.5455], ["Si", 0.1667, 0.5, 0.5029], ["Si", 0.3333, 0.8333, 0.5029], ["Si", 0.1667, 1.0, 0.5029], ["Si", 0.3333, 0.3333, 0.5029], ["Si", 0.5, 0.6667, 0.5029], ["Si", 0.5, 0.1667, 0.5029], ["Si", 0.6667, 0.5, 0.5029], ["Si", 0.8333, 0.8333, 0.5029], ["Si", 0.6667, 1.0, 0.5029], ["Si", 0.8333, 0.3333, 0.5029], ["Si", 0.0, 0.6667, 0.5029], ["Si", 0.0, 0.1667, 0.5029], ["C", 0.1667, 0.6667, 0.4887], ["C", 0.3333, 0.0, 0.4887], ["C", 0.1667, 0.1667, 0.4887], ["C", 0.3333, 0.5, 0.4887], ["C", 0.5, 0.8333, 0.4887], ["C", 0.5, 0.3333, 0.4887], ["C", 0.6667, 0.6667, 0.4887], ["C", 0.8333, 0.0, 0.4887], ["C", 0.6667, 0.1667, 0.4887], ["C", 0.8333, 0.5, 0.4887], ["C", 0.0, 0.8333, 0.4887], ["C", 0.0, 0.3333, 0.4887], ["Si", 0.1667, 0.6667, 0.4463], ["Si", 0.3333, 0.0, 0.4463], ["Si", 0.1667, 0.1667, 0.4463], ["Si", 0.3333, 0.5, 0.4463], ["Si", 0.5, 0.8333, 0.4463], ["Si", 0.5, 0.3333, 0.4463], ["Si", 0.6667, 0.6667, 0.4463], ["Si", 0.8333, 0.0, 0.4463], ["Si", 0.6667, 0.1667, 0.4463], ["Si", 0.8333, 0.5, 0.4463], ["Si", 0.0, 0.8333, 0.4463], ["Si", 0.0, 0.3333, 0.4463], ["C", 1.0, 0.5, 0.4323], ["C", 0.1667, 0.8333, 0.4323], ["C", 0.0, 0.0, 0.4323], ["C", 0.1667, 0.3333, 0.4323], ["C", 0.3333, 0.6667, 0.4323], ["C", 0.3333, 0.1667, 0.4323], ["C", 0.5, 0.5, 0.4323], ["C", 0.6667, 0.8333, 0.4323], ["C", 0.5, 1.0, 0.4323], ["C", 0.6667, 0.3333, 0.4323], ["C", 0.8333, 0.6667, 0.4323], ["C", 0.8333, 0.1667, 0.4323], ["Si", 1.0, 0.5, 0.3897], ["Si", 0.1667, 0.8333, 0.3897], ["Si", 0.0, 0.0, 0.3897], ["Si", 0.1667, 0.3333, 0.3897], ["Si", 0.3333, 0.6667, 0.3897], ["Si", 0.3333, 0.1667, 0.3897], ["Si", 0.5, 0.5, 0.3897], ["Si", 0.6667, 0.8333, 0.3897], ["Si", 0.5, 1.0, 0.3897], ["Si", 0.6667, 0.3333, 0.3897], ["Si", 0.8333, 0.6667, 0.3897], ["Si", 0.8333, 0.1667, 0.3897], ["C", 0.1667, 0.6667, 0.3755], ["C", 0.3333, 0.0, 0.3755], ["C", 0.1667, 0.1667, 0.3755], ["C", 0.3333, 0.5, 0.3755], ["C", 0.5, 0.8333, 0.3755], ["C", 0.5, 0.3333, 0.3755], ["C", 0.6667, 0.6667, 0.3755], ["C", 0.8333, 0.0, 0.3755], ["C", 0.6667, 0.1667, 0.3755], ["C", 0.8333, 0.5, 0.3755], ["C", 0.0, 0.8333, 0.3755], ["C", 0.0, 0.3333, 0.3755], ["H", 0.1667, 0.6667, 0.3515], ["H", 0.3333, 0.0, 0.3515], ["H", 0.1667, 0.1667, 0.3515], ["H", 0.3333, 0.5, 0.3515], ["H", 0.5, 0.8333, 0.3515], ["H", 0.5, 0.3333, 0.3515], ["H", 0.6667, 0.6667, 0.3515], ["H", 0.8333, 0.0, 0.3515], ["H", 0.6667, 0.1667, 0.3515], ["H", 0.8333, 0.5, 0.3515], ["H", 0.0, 0.8333, 0.3515], ["H", 0.0, 0.3333, 0.3515], ["Si", 0.0049, 0.5079, 0.0008], ["Si", 0.1661, 0.835, 0.0003], ["Si", 0.0052, 0.0069, 0.0005], ["Si", 0.1739, 0.3399, 0.001], ["Si", 0.3408, 0.6725, 0.9984], ["Si", 0.3373, 0.1685, 0.0006], ["Si", 0.5042, 0.5054, 0.9996], ["Si", 0.6717, 0.8392, 0.0001], ["Si", 0.5083, 0.0084, 0.9998], ["Si", 0.6737, 0.3424, 0.0], ["Si", 0.8363, 0.674, 0.0003], ["Si", 0.8394, 0.1736, 0.0004], ["C", 0.173, 0.6713, 0.0139], ["C", 0.3374, 0.0022, 0.0138], ["C", 0.1716, 0.1719, 0.0144], ["C", 0.3382, 0.5058, 0.0141], ["C", 0.5046, 0.8393, 0.0134], ["C", 0.5039, 0.3375, 0.0134], ["C", 0.6688, 0.6714, 0.0142], ["C", 0.838, 0.0062, 0.0142], ["C", 0.6731, 0.1741, 0.0141], ["C", 0.8381, 0.5073, 0.0144], ["C", 0.0025, 0.8397, 0.0145], ["C", 0.0053, 0.3391, 0.0139], ["Si", 0.1681, 0.6674, 0.0564], ["Si", 0.3341, 0.0001, 0.0564], ["Si", 0.1674, 0.1674, 0.0568], ["Si", 0.3342, 0.5013, 0.0565], ["Si", 0.5004, 0.8341, 0.0562], ["Si", 0.5007, 0.3341, 0.0563], ["Si", 0.6668, 0.6674, 0.0565], ["Si", 0.834, 0.0008, 0.0567], ["Si", 0.6677, 0.1678, 0.0566], ["Si", 0.834, 0.5012, 0.0567], ["Si", 0.0002, 0.8344, 0.0567], ["Si", 0.0008, 0.3342, 0.0567], ["C", 0.1667, 0.5, 0.0706], ["C", 0.3333, 0.8333, 0.0706], ["C", 0.1667, 1.0, 0.0706], ["C", 0.3333, 0.3333, 0.0706], ["C", 0.5, 0.6667, 0.0706], ["C", 0.5, 0.1667, 0.0706], ["C", 0.6667, 0.5, 0.0706], ["C", 0.8333, 0.8333, 0.0706], ["C", 0.6667, 1.0, 0.0706], ["C", 0.8333, 0.3333, 0.0706], ["C", 0.0, 0.6667, 0.0706], ["C", 0.0, 0.1667, 0.0706], ["Si", 0.1667, 0.5, 0.1132], ["Si", 0.3333, 0.8333, 0.1132], ["Si", 0.1667, 1.0, 0.1132], ["Si", 0.3333, 0.3333, 0.1132], ["Si", 0.5, 0.6667, 0.1132], ["Si", 0.5, 0.1667, 0.1132], ["Si", 0.6667, 0.5, 0.1132], ["Si", 0.8333, 0.8333, 0.1132], ["Si", 0.6667, 1.0, 0.1132], ["Si", 0.8333, 0.3333, 0.1132], ["Si", 0.0, 0.6667, 0.1132], ["Si", 0.0, 0.1667, 0.1132], ["C", 0.1667, 0.6667, 0.1274], ["C", 0.3333, 0.0, 0.1274], ["C", 0.1667, 0.1667, 0.1274], ["C", 0.3333, 0.5, 0.1274], ["C", 0.5, 0.8333, 0.1274], ["C", 0.5, 0.3333, 0.1274], ["C", 0.6667, 0.6667, 0.1274], ["C", 0.8333, 0.0, 0.1274], ["C", 0.6667, 0.1667, 0.1274], ["C", 0.8333, 0.5, 0.1274], ["C", 0.0, 0.8333, 0.1274], ["C", 0.0, 0.3333, 0.1274], ["Si", 0.1667, 0.6667, 0.1698], ["Si", 0.3333, 0.0, 0.1698], ["Si", 0.1667, 0.1667, 0.1698], ["Si", 0.3333, 0.5, 0.1698], ["Si", 0.5, 0.8333, 0.1698], ["Si", 0.5, 0.3333, 0.1698], ["Si", 0.6667, 0.6667, 0.1698], ["Si", 0.8333, 0.0, 0.1698], ["Si", 0.6667, 0.1667, 0.1698], ["Si", 0.8333, 0.5, 0.1698], ["Si", 0.0, 0.8333, 0.1698], ["Si", 0.0, 0.3333, 0.1698], ["C", 1.0, 0.5, 0.1839], ["C", 0.1667, 0.8333, 0.1839], ["C", 0.0, 0.0, 0.1839], ["C", 0.1667, 0.3333, 0.1839], ["C", 0.3333, 0.6667, 0.1839], ["C", 0.3333, 0.1667, 0.1839], ["C", 0.5, 0.5, 0.1839], ["C", 0.6667, 0.8333, 0.1839], ["C", 0.5, 1.0, 0.1839], ["C", 0.6667, 0.3333, 0.1839], ["C", 0.8333, 0.6667, 0.1839], ["C", 0.8333, 0.1667, 0.1839], ["Si", 1.0, 0.5, 0.2264], ["Si", 0.1667, 0.8333, 0.2264], ["Si", 0.0, 0.0, 0.2264], ["Si", 0.1667, 0.3333, 0.2264], ["Si", 0.3333, 0.6667, 0.2264], ["Si", 0.3333, 0.1667, 0.2264], ["Si", 0.5, 0.5, 0.2264], ["Si", 0.6667, 0.8333, 0.2264], ["Si", 0.5, 1.0, 0.2264], ["Si", 0.6667, 0.3333, 0.2264], ["Si", 0.8333, 0.6667, 0.2264], ["Si", 0.8333, 0.1667, 0.2264], ["C", 0.1667, 0.6667, 0.2406], ["C", 0.3333, 0.0, 0.2406], ["C", 0.1667, 0.1667, 0.2406], ["C", 0.3333, 0.5, 0.2406], ["C", 0.5, 0.8333, 0.2406], ["C", 0.5, 0.3333, 0.2406], ["C", 0.6667, 0.6667, 0.2406], ["C", 0.8333, 0.0, 0.2406], ["C", 0.6667, 0.1667, 0.2406], ["C", 0.8333, 0.5, 0.2406], ["C", 0.0, 0.8333, 0.2406], ["C", 0.0, 0.3333, 0.2406], ["H", 0.1667, 0.6667, 0.2647], ["H", 0.3333, 0.0, 0.2647], ["H", 0.1667, 0.1667, 0.2647], ["H", 0.3333, 0.5, 0.2647], ["H", 0.5, 0.8333, 0.2647], ["H", 0.5, 0.3333, 0.2647], ["H", 0.6667, 0.6667, 0.2647], ["H", 0.8333, 0.0, 0.2647], ["H", 0.6667, 0.1667, 0.2647], ["H", 0.8333, 0.5, 0.2647], ["H", 0.0, 0.8333, 0.2647], ["H", 0.0, 0.3333, 0.2647], ["Zr", 0.9155, 0.9753, 0.805], ["O", 0.8463, 0.6831, 0.6523], ["O", 0.9414, 0.9765, 0.8513], ["Zr", 0.6875, 0.1703, 0.8], ["O", 0.6836, 0.3484, 0.9631], ["La", 0.6695, 0.5141, 0.6849], ["O", 0.2644, 0.2617, 0.7504], ["O", 0.151, 0.8249, 0.9643], ["O", 0.6537, 0.029, 0.7221], ["O", 0.9056, 0.8834, 0.7637], ["O", 0.909, 0.608, 0.786], ["O", 0.7558, 0.2186, 0.8417], ["Zr", 0.4141, 0.2426, 0.8754], ["O", 0.2051, 0.0471, 0.9019], ["Zr", 0.4831, 0.2979, 0.7508], ["O", 0.6586, 0.9263, 0.8486], ["O", 0.1537, 0.9981, 0.7066], ["O", 0.4982, 0.4754, 0.78], ["O", 0.4727, 0.1495, 0.7154], ["O", 0.1829, 0.8552, 0.8383], ["O", 0.0178, 0.4457, 0.7253], ["Zr", 0.3414, 0.0054, 0.6823], ["O", 0.6671, 0.3304, 0.6551], ["O", 0.3567, 0.6735, 0.9615], ["O", 0.0205, 0.2054, 0.8048], ["O", 0.0101, 0.0256, 0.9629], ["La", 0.7079, 0.5361, 0.8146], ["Zr", 0.9028, 0.5306, 0.7467], ["Zr", 0.3162, 0.0287, 0.812], ["N", 0.9932, 0.4896, 0.6587], ["Zr", 0.7751, 0.938, 0.7389], ["O", 0.4816, 0.492, 0.6547], ["Zr", 0.6771, 0.201, 0.9338], ["O", 0.4741, 0.124, 0.8442], ["O", 0.021, 0.1931, 0.9151], ["La", 0.2961, 0.3875, 0.8185], ["O", 0.5795, 0.2767, 0.7897], ["La", 0.2582, 0.3033, 0.6879], ["O", 0.3343, 0.0615, 0.7638], ["La", 0.8689, 0.6062, 0.9217], ["O", 0.568, 0.6801, 0.8992], ["O", 0.4893, 0.9904, 0.6549], ["La", 0.5102, 0.7839, 0.685], ["O", 0.7218, 0.0561, 0.9061], ["La", 0.2248, 0.6567, 0.8595], ["N", 0.326, 0.842, 0.7112], ["Zr", 0.7249, 0.7912, 0.8678], ["Zr", 0.0659, 0.8904, 0.8698], ["O", 0.8713, 0.8697, 0.9052], ["N", 0.5251, 0.1613, 0.9031], ["O", 0.3299, 0.1633, 0.6545], ["O", 0.5248, 0.0283, 0.9628], ["La", 0.3155, 0.9099, 0.9286], ["Zr", 0.8331, 0.9896, 0.9344], ["O", 0.4801, 0.4505, 0.7193], ["Zr", 0.1966, 0.1795, 0.934], ["O", 0.003, 0.9974, 0.6529], ["O", 0.0069, 0.5084, 0.9638], ["La", 0.9516, 0.2096, 0.8624], ["Zr", 0.457, 0.9628, 0.7438], ["O", 0.3244, 0.1571, 0.9637], ["O", 0.1232, 0.0177, 0.7961], ["O", 0.8349, 0.6784, 0.9641], ["O", 0.1498, 0.3331, 0.6518], ["O", 0.7562, 0.0135, 0.7858], ["O", 0.7221, 0.7675, 0.8175], ["O", 0.2516, 0.1508, 0.845], ["Zr", 0.4145, 0.5628, 0.9289], ["O", 0.512, 0.4214, 0.851], ["N", 0.9779, 0.13, 0.7347], ["O", 0.5017, 0.5115, 0.963], ["N", 0.5293, 0.7718, 0.7549], ["O", 0.9811, 0.6749, 0.7105], ["O", 0.2208, 0.4754, 0.7746], ["O", 0.1563, 0.8346, 0.6564], ["O", 0.7012, 0.4166, 0.7329], ["Zr", 0.5711, 0.0388, 0.8702], ["O", 0.0894, 0.7501, 0.8971], ["Zr", 0.5503, 0.8156, 0.8021], ["O", 0.8258, 0.145, 0.6519], ["O", 0.2164, 0.5337, 0.911], ["Zr", 0.9697, 0.8458, 0.6822], ["O", 0.6715, 0.824, 0.6513], ["O", 0.3094, 0.6695, 0.6541], ["O", 0.3975, 0.6531, 0.8261], ["La", 0.8073, 0.2593, 0.6882], ["Zr", 0.0456, 0.3907, 0.9339], ["O", 0.8526, 0.3192, 0.773], ["O", 0.1796, 0.3427, 0.9632], ["O", 0.2946, 0.5493, 0.7084], ["Zr", 0.1388, 0.6127, 0.6889], ["O", 0.351, 0.3497, 0.9102], ["O", 0.6871, 0.8549, 0.9634], ["O", 0.1463, 0.4147, 0.8525], ["N", 0.4803, 0.9664, 0.7962], ["O", 0.8473, 0.6909, 0.863], ["Zr", 0.3977, 0.5514, 0.7476], ["O", 0.8695, 0.3675, 0.9118], ["Zr", 0.0275, 0.3031, 0.7619], ["Zr", 0.122, 0.0453, 0.7495], ["O", 0.7875, 0.8101, 0.7062], ["O", 0.8457, 0.1788, 0.9625], ["O", 0.4028, 0.8559, 0.8841]]}, "structure_after_r2scan": {"lattice_angstrom": [[9.228, 5.328, 0.0], [-9.228, 5.328, 0.0], [0.0, 0.0, 44.478]], "sites_fractional": [["Si", 0.9934, 0.4929, 0.6187], ["Si", 0.1604, 0.8286, 0.6166], ["Si", 0.9975, 0.9987, 0.616], ["Si", 0.1617, 0.3322, 0.6152], ["Si", 0.3233, 0.6621, 0.6162], ["Si", 0.3307, 0.1644, 0.6173], ["Si", 0.4952, 0.5001, 0.6169], ["Si", 0.6669, 0.8319, 0.6151], ["Si", 0.4985, 0.9959, 0.6165], ["Si", 0.6635, 0.3294, 0.6171], ["Si", 0.8312, 0.6647, 0.6144], ["Si", 0.8325, 0.1621, 0.6154], ["C", 0.159, 0.6629, 0.6026], ["C", 0.3304, 0.9968, 0.6033], ["C", 0.1653, 0.165, 0.6026], ["C", 0.3299, 0.4993, 0.6021], ["C", 0.4956, 0.8291, 0.6025], ["C", 0.4969, 0.3316, 0.6035], ["C", 0.6637, 0.6633, 0.6016], ["C", 0.8329, 0.9977, 0.6011], ["C", 0.6638, 0.1634, 0.6026], ["C", 0.8294, 0.4961, 0.6027], ["C", 0.9982, 0.8324, 0.6018], ["C", 0.9958, 0.3309, 0.6016], ["Si", 0.1647, 0.6656, 0.56], ["Si", 0.3327, 0.9993, 0.5601], ["Si", 0.1664, 0.1662, 0.5598], ["Si", 0.333, 0.5002, 0.5597], ["Si", 0.4989, 0.8325, 0.5598], ["Si", 0.4994, 0.3331, 0.5602], ["Si", 0.6658, 0.6656, 0.5594], ["Si", 0.8338, 0.9998, 0.5593], ["Si", 0.6661, 0.1661, 0.5599], ["Si", 0.8328, 0.4988, 0.56], ["Si", 1.0, 0.8333, 0.5594], ["Si", 0.9992, 0.3333, 0.5596], ["C", 0.1667, 0.5, 0.5455], ["C", 0.3333, 0.8333, 0.5455], ["C", 0.1667, 1.0, 0.5455], ["C", 0.3333, 0.3333, 0.5455], ["C", 0.5, 0.6667, 0.5455], ["C", 0.5, 0.1667, 0.5455], ["C", 0.6667, 0.5, 0.5455], ["C", 0.8333, 0.8333, 0.5455], ["C", 0.6667, 1.0, 0.5455], ["C", 0.8333, 0.3333, 0.5455], ["C", 0.0, 0.6667, 0.5455], ["C", 0.0, 0.1667, 0.5455], ["Si", 0.1667, 0.5, 0.5029], ["Si", 0.3333, 0.8333, 0.5029], ["Si", 0.1667, 1.0, 0.5029], ["Si", 0.3333, 0.3333, 0.5029], ["Si", 0.5, 0.6667, 0.5029], ["Si", 0.5, 0.1667, 0.5029], ["Si", 0.6667, 0.5, 0.5029], ["Si", 0.8333, 0.8333, 0.5029], ["Si", 0.6667, 1.0, 0.5029], ["Si", 0.8333, 0.3333, 0.5029], ["Si", 0.0, 0.6667, 0.5029], ["Si", 0.0, 0.1667, 0.5029], ["C", 0.1667, 0.6667, 0.4887], ["C", 0.3333, 0.0, 0.4887], ["C", 0.1667, 0.1667, 0.4887], ["C", 0.3333, 0.5, 0.4887], ["C", 0.5, 0.8333, 0.4887], ["C", 0.5, 0.3333, 0.4887], ["C", 0.6667, 0.6667, 0.4887], ["C", 0.8333, 0.0, 0.4887], ["C", 0.6667, 0.1667, 0.4887], ["C", 0.8333, 0.5, 0.4887], ["C", 0.0, 0.8333, 0.4887], ["C", 0.0, 0.3333, 0.4887], ["Si", 0.1667, 0.6667, 0.4463], ["Si", 0.3333, 0.0, 0.4463], ["Si", 0.1667, 0.1667, 0.4463], ["Si", 0.3333, 0.5, 0.4463], ["Si", 0.5, 0.8333, 0.4463], ["Si", 0.5, 0.3333, 0.4463], ["Si", 0.6667, 0.6667, 0.4463], ["Si", 0.8333, 0.0, 0.4463], ["Si", 0.6667, 0.1667, 0.4463], ["Si", 0.8333, 0.5, 0.4463], ["Si", 0.0, 0.8333, 0.4463], ["Si", 0.0, 0.3333, 0.4463], ["C", 1.0, 0.5, 0.4323], ["C", 0.1667, 0.8333, 0.4323], ["C", 0.0, 0.0, 0.4323], ["C", 0.1667, 0.3333, 0.4323], ["C", 0.3333, 0.6667, 0.4323], ["C", 0.3333, 0.1667, 0.4323], ["C", 0.5, 0.5, 0.4323], ["C", 0.6667, 0.8333, 0.4323], ["C", 0.5, 1.0, 0.4323], ["C", 0.6667, 0.3333, 0.4323], ["C", 0.8333, 0.6667, 0.4323], ["C", 0.8333, 0.1667, 0.4323], ["Si", 1.0, 0.5, 0.3897], ["Si", 0.1667, 0.8333, 0.3897], ["Si", 0.0, 0.0, 0.3897], ["Si", 0.1667, 0.3333, 0.3897], ["Si", 0.3333, 0.6667, 0.3897], ["Si", 0.3333, 0.1667, 0.3897], ["Si", 0.5, 0.5, 0.3897], ["Si", 0.6667, 0.8333, 0.3897], ["Si", 0.5, 1.0, 0.3897], ["Si", 0.6667, 0.3333, 0.3897], ["Si", 0.8333, 0.6667, 0.3897], ["Si", 0.8333, 0.1667, 0.3897], ["C", 0.1667, 0.6667, 0.3755], ["C", 0.3333, 0.0, 0.3755], ["C", 0.1667, 0.1667, 0.3755], ["C", 0.3333, 0.5, 0.3755], ["C", 0.5, 0.8333, 0.3755], ["C", 0.5, 0.3333, 0.3755], ["C", 0.6667, 0.6667, 0.3755], ["C", 0.8333, 0.0, 0.3755], ["C", 0.6667, 0.1667, 0.3755], ["C", 0.8333, 0.5, 0.3755], ["C", 0.0, 0.8333, 0.3755], ["C", 0.0, 0.3333, 0.3755], ["H", 0.1667, 0.6667, 0.3515], ["H", 0.3333, 0.0, 0.3515], ["H", 0.1667, 0.1667, 0.3515], ["H", 0.3333, 0.5, 0.3515], ["H", 0.5, 0.8333, 0.3515], ["H", 0.5, 0.3333, 0.3515], ["H", 0.6667, 0.6667, 0.3515], ["H", 0.8333, 0.0, 0.3515], ["H", 0.6667, 0.1667, 0.3515], ["H", 0.8333, 0.5, 0.3515], ["H", 0.0, 0.8333, 0.3515], ["H", 0.0, 0.3333, 0.3515], ["Si", 0.0035, 0.5046, 0.0001], ["Si", 0.1646, 0.8328, 0.0003], ["Si", 0.0034, 0.0026, 0.0005], ["Si", 0.1733, 0.336, 0.0003], ["Si", 0.3385, 0.6689, 0.9979], ["Si", 0.336, 0.1656, 0.0004], ["Si", 0.5031, 0.5022, 0.9996], ["Si", 0.6688, 0.835, 0.0002], ["Si", 0.5052, 0.004, 0.0], ["Si", 0.6719, 0.3392, 0.9993], ["Si", 0.8349, 0.6712, 0.0004], ["Si", 0.8375, 0.1692, 0.0001], ["C", 0.1711, 0.6684, 0.0135], ["C", 0.3359, 0.9998, 0.0139], ["C", 0.1701, 0.1687, 0.0142], ["C", 0.3367, 0.5027, 0.0137], ["C", 0.5023, 0.8357, 0.0134], ["C", 0.503, 0.3348, 0.0132], ["C", 0.6674, 0.6684, 0.0143], ["C", 0.8362, 0.0025, 0.014], ["C", 0.6714, 0.1711, 0.0136], ["C", 0.8368, 0.5039, 0.014], ["C", 0.0012, 0.8366, 0.0147], ["C", 0.0044, 0.336, 0.0133], ["Si", 0.1678, 0.6668, 0.0562], ["Si", 0.3337, 0.9996, 0.0564], ["Si", 0.1671, 0.1669, 0.0567], ["Si", 0.3338, 0.5007, 0.0563], ["Si", 0.4998, 0.8332, 0.0562], ["Si", 0.5006, 0.3336, 0.0562], ["Si", 0.6664, 0.6668, 0.0565], ["Si", 0.8337, 0.0002, 0.0566], ["Si", 0.6675, 0.1675, 0.0564], ["Si", 0.8338, 0.5006, 0.0565], ["Si", 1.0, 0.8339, 0.0567], ["Si", 0.0008, 0.3337, 0.0564], ["C", 0.1667, 0.5, 0.0706], ["C", 0.3333, 0.8333, 0.0706], ["C", 0.1667, 1.0, 0.0706], ["C", 0.3333, 0.3333, 0.0706], ["C", 0.5, 0.6667, 0.0706], ["C", 0.5, 0.1667, 0.0706], ["C", 0.6667, 0.5, 0.0706], ["C", 0.8333, 0.8333, 0.0706], ["C", 0.6667, 1.0, 0.0706], ["C", 0.8333, 0.3333, 0.0706], ["C", 0.0, 0.6667, 0.0706], ["C", 0.0, 0.1667, 0.0706], ["Si", 0.1667, 0.5, 0.1132], ["Si", 0.3333, 0.8333, 0.1132], ["Si", 0.1667, 1.0, 0.1132], ["Si", 0.3333, 0.3333, 0.1132], ["Si", 0.5, 0.6667, 0.1132], ["Si", 0.5, 0.1667, 0.1132], ["Si", 0.6667, 0.5, 0.1132], ["Si", 0.8333, 0.8333, 0.1132], ["Si", 0.6667, 1.0, 0.1132], ["Si", 0.8333, 0.3333, 0.1132], ["Si", 0.0, 0.6667, 0.1132], ["Si", 0.0, 0.1667, 0.1132], ["C", 0.1667, 0.6667, 0.1274], ["C", 0.3333, 0.0, 0.1274], ["C", 0.1667, 0.1667, 0.1274], ["C", 0.3333, 0.5, 0.1274], ["C", 0.5, 0.8333, 0.1274], ["C", 0.5, 0.3333, 0.1274], ["C", 0.6667, 0.6667, 0.1274], ["C", 0.8333, 0.0, 0.1274], ["C", 0.6667, 0.1667, 0.1274], ["C", 0.8333, 0.5, 0.1274], ["C", 0.0, 0.8333, 0.1274], ["C", 0.0, 0.3333, 0.1274], ["Si", 0.1667, 0.6667, 0.1698], ["Si", 0.3333, 0.0, 0.1698], ["Si", 0.1667, 0.1667, 0.1698], ["Si", 0.3333, 0.5, 0.1698], ["Si", 0.5, 0.8333, 0.1698], ["Si", 0.5, 0.3333, 0.1698], ["Si", 0.6667, 0.6667, 0.1698], ["Si", 0.8333, 0.0, 0.1698], ["Si", 0.6667, 0.1667, 0.1698], ["Si", 0.8333, 0.5, 0.1698], ["Si", 0.0, 0.8333, 0.1698], ["Si", 0.0, 0.3333, 0.1698], ["C", 1.0, 0.5, 0.1839], ["C", 0.1667, 0.8333, 0.1839], ["C", 0.0, 0.0, 0.1839], ["C", 0.1667, 0.3333, 0.1839], ["C", 0.3333, 0.6667, 0.1839], ["C", 0.3333, 0.1667, 0.1839], ["C", 0.5, 0.5, 0.1839], ["C", 0.6667, 0.8333, 0.1839], ["C", 0.5, 1.0, 0.1839], ["C", 0.6667, 0.3333, 0.1839], ["C", 0.8333, 0.6667, 0.1839], ["C", 0.8333, 0.1667, 0.1839], ["Si", 1.0, 0.5, 0.2264], ["Si", 0.1667, 0.8333, 0.2264], ["Si", 0.0, 0.0, 0.2264], ["Si", 0.1667, 0.3333, 0.2264], ["Si", 0.3333, 0.6667, 0.2264], ["Si", 0.3333, 0.1667, 0.2264], ["Si", 0.5, 0.5, 0.2264], ["Si", 0.6667, 0.8333, 0.2264], ["Si", 0.5, 1.0, 0.2264], ["Si", 0.6667, 0.3333, 0.2264], ["Si", 0.8333, 0.6667, 0.2264], ["Si", 0.8333, 0.1667, 0.2264], ["C", 0.1667, 0.6667, 0.2406], ["C", 0.3333, 0.0, 0.2406], ["C", 0.1667, 0.1667, 0.2406], ["C", 0.3333, 0.5, 0.2406], ["C", 0.5, 0.8333, 0.2406], ["C", 0.5, 0.3333, 0.2406], ["C", 0.6667, 0.6667, 0.2406], ["C", 0.8333, 0.0, 0.2406], ["C", 0.6667, 0.1667, 0.2406], ["C", 0.8333, 0.5, 0.2406], ["C", 0.0, 0.8333, 0.2406], ["C", 0.0, 0.3333, 0.2406], ["H", 0.1667, 0.6667, 0.2647], ["H", 0.3333, 0.0, 0.2647], ["H", 0.1667, 0.1667, 0.2647], ["H", 0.3333, 0.5, 0.2647], ["H", 0.5, 0.8333, 0.2647], ["H", 0.5, 0.3333, 0.2647], ["H", 0.6667, 0.6667, 0.2647], ["H", 0.8333, 0.0, 0.2647], ["H", 0.6667, 0.1667, 0.2647], ["H", 0.8333, 0.5, 0.2647], ["H", 0.0, 0.8333, 0.2647], ["H", 0.0, 0.3333, 0.2647], ["Zr", 0.9055, 0.9402, 0.8045], ["O", 0.8413, 0.6748, 0.6517], ["O", 0.9374, 0.9476, 0.8502], ["Zr", 0.6787, 0.1401, 0.7995], ["O", 0.6818, 0.3435, 0.9621], ["La", 0.6633, 0.5034, 0.6854], ["O", 0.2527, 0.2305, 0.7513], ["O", 0.1499, 0.8253, 0.9642], ["O", 0.6443, 0.9951, 0.7198], ["O", 0.8962, 0.8535, 0.7623], ["O", 0.8967, 0.5708, 0.786], ["O", 0.7498, 0.1907, 0.8411], ["Zr", 0.4052, 0.2169, 0.8742], ["O", 0.1983, 0.0281, 0.9], ["Zr", 0.4745, 0.2686, 0.7503], ["O", 0.6553, 0.9025, 0.8492], ["O", 0.152, 0.9808, 0.706], ["O", 0.489, 0.4459, 0.779], ["O", 0.4752, 0.1215, 0.715], ["O", 0.1743, 0.8281, 0.8396], ["O", 0.0004, 0.4111, 0.7233], ["Zr", 0.3367, 0.9862, 0.6812], ["O", 0.6634, 0.3259, 0.6545], ["O", 0.3496, 0.6683, 0.9607], ["O", 0.0137, 0.1685, 0.802], ["O", 0.0066, 0.0166, 0.9628], ["La", 0.6968, 0.5048, 0.8144], ["Zr", 0.8948, 0.5021, 0.7459], ["Zr", 0.3059, 0.9989, 0.812], ["N", 0.9902, 0.4846, 0.6573], ["Zr", 0.767, 0.9092, 0.7378], ["O", 0.4939, 0.5071, 0.6541], ["Zr", 0.6674, 0.185, 0.9342], ["O", 0.4656, 0.0948, 0.8442], ["O", 0.0157, 0.1766, 0.9149], ["La", 0.2866, 0.3637, 0.8176], ["O", 0.576, 0.2512, 0.7887], ["La", 0.2223, 0.2609, 0.6888], ["O", 0.3266, 0.0342, 0.7628], ["La", 0.8584, 0.58, 0.9246], ["O", 0.5525, 0.6515, 0.8985], ["O", 0.4923, 0.9895, 0.6543], ["La", 0.5018, 0.7504, 0.6838], ["O", 0.7165, 0.0425, 0.9067], ["La", 0.2167, 0.629, 0.8602], ["N", 0.317, 0.8163, 0.7095], ["Zr", 0.7117, 0.7606, 0.868], ["Zr", 0.0513, 0.8546, 0.8708], ["O", 0.8565, 0.8538, 0.9043], ["N", 0.5173, 0.14, 0.9027], ["O", 0.3285, 0.1556, 0.655], ["O", 0.518, 0.0177, 0.9628], ["La", 0.3114, 0.8771, 0.9292], ["Zr", 0.8278, 0.9748, 0.9348], ["O", 0.4608, 0.4103, 0.7182], ["Zr", 0.1925, 0.1595, 0.9332], ["O", 0.0017, 0.9913, 0.6535], ["O", 0.0031, 0.5008, 0.9629], ["La", 0.9425, 0.1766, 0.8623], ["Zr", 0.4484, 0.9329, 0.7424], ["O", 0.3242, 0.1537, 0.9636], ["O", 0.1085, 0.9685, 0.7956], ["O", 0.8321, 0.6768, 0.9642], ["O", 0.1587, 0.3342, 0.6514], ["O", 0.7457, 0.9799, 0.785], ["O", 0.7108, 0.7374, 0.817], ["O", 0.2559, 0.1381, 0.8402], ["Zr", 0.4022, 0.5407, 0.9291], ["O", 0.5082, 0.3992, 0.8512], ["N", 0.9724, 0.0993, 0.732], ["O", 0.5005, 0.5051, 0.9628], ["N", 0.5181, 0.7408, 0.7536], ["O", 0.9721, 0.651, 0.7105], ["O", 0.2076, 0.4452, 0.7729], ["O", 0.1525, 0.8308, 0.655], ["O", 0.6944, 0.3901, 0.7311], ["Zr", 0.5669, 0.0168, 0.8707], ["O", 0.08, 0.7214, 0.8985], ["Zr", 0.5403, 0.7862, 0.8008], ["O", 0.8322, 0.1512, 0.6517], ["O", 0.2058, 0.5125, 0.9105], ["Zr", 0.9661, 0.8318, 0.6813], ["O", 0.6729, 0.8334, 0.6511], ["O", 0.3051, 0.6618, 0.6532], ["O", 0.3866, 0.6272, 0.8252], ["La", 0.7697, 0.226, 0.6889], ["Zr", 0.0346, 0.371, 0.9342], ["O", 0.8384, 0.2798, 0.7705], ["O", 0.18, 0.3354, 0.9623], ["O", 0.282, 0.5158, 0.7078], ["Zr", 0.1272, 0.5843, 0.689], ["O", 0.3438, 0.33, 0.9094], ["O", 0.6788, 0.846, 0.9633], ["O", 0.1286, 0.3862, 0.8503], ["N", 0.4731, 0.9394, 0.7949], ["O", 0.839, 0.6641, 0.8638], ["Zr", 0.3851, 0.5187, 0.7465], ["O", 0.861, 0.3508, 0.9118], ["Zr", 0.0167, 0.2687, 0.7604], ["Zr", 0.1151, 0.0139, 0.7499], ["O", 0.7749, 0.78, 0.7047], ["O", 0.8432, 0.171, 0.9621], ["O", 0.399, 0.8317, 0.8839]]}, "definitions": "The barrier for holes is the channel's valence edge less the insulator's, and that for electrons is the insulator's conduction edge less the channel's. By our own rule, the glass's valence edge passes over one filled level for every 20 anions, which in oxides usually puts it 0.2 to 0.7 eV under the highest, and with nitrogen can put it further. Its conduction edge passes over up to as many empty levels that are spread over fewer than ten atoms.", "run_times": ["r²SCAN and HSE06 on the channel's crystal (8 atoms): 8 s on 16 vCPUs (Intel Xeon).", "melt, quench and vibrations of the glass with PET-MAD, 6 runs (94 atoms): 1,586 to 2,469 s each on 4 vCPUs (AMD EPYC).", "r²SCAN relaxation of the glass in the DFT code, 6 runs (94 atoms): 248 to 371 s each on 16 vCPUs (Intel Xeon).", "levels of the glass in the DFT code, once with HSE06 and twice with dielectric-dependent PBE0, 6 runs (94 atoms): 337 to 538 s each on 16 vCPUs (Intel Xeon).", "melt and quench of the insulator on the channel with PET-MAD, 10 runs (271 atoms): 1,190 to 2,723 s each on 16 vCPUs (AMD EPYC).", "r²SCAN relaxation of the stack in the DFT code, 10 runs (367 atoms): 217 to 417 s each on 16 vCPUs (Intel Xeon)."]}